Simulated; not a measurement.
{"formula": "C13H7ClF3NO2S", "space_group": "P-1", "property": "band gap", "method": {"name": "HSE06, without phonons or spin–orbit coupling, but for the values that name the coupling", "program": "dft", "known_error": ""}, "notes": ["Coordinates of k are in the reciprocal axes of the conventional cell."], "values": {"band_gap_eV": 2.95, "gap_type": "indirect", "valence_top_at": "zone-boundary point k = (0.5, 0.5, 0)", "conduction_bottom_at": "zone-boundary point k = (0.5, 0, 0.5)", "least_direct_gap_eV": 3.02, "least_direct_gap_at": "zone-boundary point k = (0.5, 0, 0.5)", "band_gap_with_spin_orbit_eV": 2.95}, "structure": {"cell": {"a": 6.836, "b": 8.288, "c": 11.647, "alpha": 82.27, "beta": 85.32, "gamma": 71.15}, "sites": [["C", "2i", 0.0157, 0.1195, 0.3483], ["C", "2i", 0.0094, 0.2862, 0.504], ["C", "2i", 0.094, 0.7776, 0.5675], ["C", "2i", 0.159, 0.6789, 0.8693], ["C", "2i", 0.1725, 0.8459, 0.8582], ["C", "2i", 0.2042, 0.5706, 0.9712], ["C", "2i", 0.2299, 0.081, 0.3353], ["C", "2i", 0.2232, 0.2453, 0.4904], ["C", "2i", 0.2385, 0.8953, 0.9556], ["C", "2i", 0.26, 0.6269, 0.0679], ["C", "2i", 0.2794, 0.7884, 0.0596], ["C", "2i", 0.289, 0.5151, 0.1812], ["C", "2i", 0.3344, 0.144, 0.4064], ["H", "2i", 0.0743, 0.6349, 0.4299], ["H", "2i", 0.1141, 0.6336, 0.7959], ["H", "2i", 0.1989, 0.4404, 0.9756], ["H", "2i", 0.2605, 0.7475, 0.5565], ["H", "2i", 0.3165, 0.002, 0.2698], ["H", "2i", 0.3286, 0.8335, 0.1315], ["H", "2i", 0.5008, 0.1136, 0.3961], ["O", "2i", 0.2923, 0.1098, 0.0434], ["O", "2i", 0.265, 0.1469, 0.8569], ["N", "2i", 0.2671, 0.061, 0.9521], ["S", "2i", 0.1105, 0.9856, 0.73], ["Cl", "2i", 0.3547, 0.3203, 0.5812], ["F", "2i", 0.1054, 0.5295, 0.2399], ["F", "2i", 0.3754, 0.3487, 0.167], ["F", "2i", 0.4074, 0.5556, 0.2524]], "relaxed_in": "r²SCAN+rVV10", "starting_structure": "a measured one from the Crystallography Open Database"}, "ground_state": {"method": "r²SCAN+rVV10", "program": "dft", "energy_above_hull_meV_per_atom": 383, "band_gap_eV": 2.21, "magnetic_order": "none"}, "notes_on_the_results": {"notes": ["Spin–orbit coupling doesn't change the gap in r²SCAN on this structure, and so is taken not to change HSE06's.", "The remaining notes are on the crystal's structure and ground state.", "Its volume ends 8% smaller than in the measured structure from which it began. The calculation leaves out thermal and zero-point expansion."]}, "run_times": {"this_property": ["HSE06 single point with band energies (56 atoms, 18 k-points, bands at 10 k-points): 59 s on 32 vCPUs (Intel Xeon).", "r²SCAN single point, 2 runs (56 atoms): 18 s (18 k-points) and 47 s (80 k-points) on 16 vCPUs (Intel Xeon).", "r²SCAN single point with band energies, 3 runs (56 atoms, 18 k-points): from 21 s (bands at 30 k-points) to 56 s (bands at 77 k-points) on 16 vCPUs (Intel Xeon), summing to 2.1 min.", "r²SCAN+SOC single point with band energies (56 atoms, 18 k-points, with a search for the band edges over many further k-points): 46 s on 16 vCPUs (Intel Xeon).", "Together these used 95 vCPU-minutes.", "Of these, the runs added for a study of the band edges with spin–orbit coupling (methods run: r²SCAN, r²SCAN+SOC) used 64 vCPU-minutes.", "A calculation may also rest on runs that weren't added for it."]}}